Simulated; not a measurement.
{"formula": "AgCuCdSiTe4", "space_group": "I-4", "property": "band gap's change with temperature", "method": {"name": "the non-adiabatic theory of Allen, Heine and Cardona, with r²SCAN's electrons and harmonic phonons from displaced atoms in a supercell, and a learned potential's thermal expansion", "program": "VASP 6.6.1, with our DFT code for the Born charges, the electronic permittivity and the expansion's effect on the gap; UPET 0.3.1 for the learned potentials; phonopy 4.13.0 to test the phonons; and our own scripts for the force constants, the longest polar waves, Fröhlich's estimate and the expansion", "known_error": "In our tests on tetrahedral group IV, III–V and II–VI semiconductors, 12 slopes near 300 K were typically 12% off measurement, mostly too gentle, and 15 zero-point shifts 40% off (most against the values in Miglio et al., arXiv:2011.12765), mostly too large in size, but other crystals may err far more: in LiH the method missed nearly all of the gap's measured fall from 0 to 300 K."}, "notes": ["Each shift, and each change of the cell, is from the static crystal, whose atoms are at rest. A band edge's shift is positive upward in energy. The edges' wave vectors are the ground state's, and a real or warm crystal may order its valleys otherwise. Excitons, spin–orbit coupling and the phonons' anharmonicity are left out.", "The thermal expansion is by the quasi-harmonic approximation to first order, in the learned potential PET-OMAD, on a structure that the potential relaxed and DFT didn't. Its strains are put on the cell that is given, and DFT gives their effect on the gap.", "Such potentials' expansions are typically 10 to 20% off measurement, and sometimes far more, and they often err on which axis expands more.", "The phonons were calculated in one supercell, of 64 atoms and with one wave vector for its electrons, and interpolated to a mesh of 16×16×16, with a correction for longer polar waves.", "The interpolation has the atoms' dipoles but not their quadrupoles, which overstates the piezoelectric coupling to sound, and can steepen the gap's fall by a few hundredths of a meV/K.", "With Te, spin–orbit coupling can change an edge and its shift.", "The vibrations are calculated without rVV10, in the cell that was relaxed with it.", "Fröhlich's binding, αħω, is what the field of the polar phonons alone would give a carrier at its band edge, and is only for comparison. Its mass is the square of the mean of √m over directions and over the edge's bands, a polar phonon's energy from the edge.", "The gap at 300 K is the ground state's gap without spin–orbit coupling plus the shift, so it has that gap's error.", "The remaining notes are on the crystal's structure and ground state.", "r²SCAN+rVV10 puts Cu's and Ag's filled d levels too high, so such a compound's gap is typically 0.6 to 1.1 eV too narrow, and can close.", "With spin–orbit coupling a gap in r²SCAN+rVV10 is usually too narrow, so it needn't be nearer the real one than the gap without."], "values": {"slope_at_300_K_meV_per_K": -0.21, "zero_point_shift_meV": -36, "shift_at_300_K_meV": -78, "change_from_0_to_300_K_meV": -42, "band_gap_at_300_K_in_r²SCAN+rVV10_eV": 0.57, "by_vibrations_at_a_fixed_lattice": {"slope_at_300_K_meV_per_K": -0.13, "zero_point_shift_meV": -23, "shift_at_300_K_meV": -51}, "by_thermal_expansion": {"slope_at_300_K_meV_per_K": -0.08, "zero_point_shift_meV": -13, "shift_at_300_K_meV": -27}, "valence_edge_at_a_fixed_lattice": {"at": "Γ", "slope_at_300_K_meV_per_K": -0.01, "zero_point_shift_meV": 8, "shift_at_300_K_meV": 3}, "conduction_edge_at_a_fixed_lattice": {"at": "Γ", "slope_at_300_K_meV_per_K": -0.14, "zero_point_shift_meV": -16, "shift_at_300_K_meV": -48}, "frohlich_coupling": {"hole": 0.29, "electron": 0.14}, "frohlich_binding_meV": {"hole": 6, "electron": 3}, "frohlich_mass_m_e": {"hole": 0.4, "electron": 0.091}, "mean_electronic_permittivity": 10.3, "mean_static_permittivity": 12.4, "mean_polar_phonon_meV": 19, "mean_phonon_meV": 17, "rms_displacement_along_one_axis_pm": {"Si": {"0 K": 5.1, "300 K": 10.6}, "Cu": {"0 K": 5.3, "300 K": 14.3}, "Ag": {"0 K": 5.2, "300 K": 16.5}, "Cd": {"0 K": 4.8, "300 K": 14.6}, "Te": {"0 K": 4.1, "300 K": 11.9}}, "volume_change_in_a_learned_potential_percent": {"0 K": 0.39, "300 K": 0.83}, "axes_change_at_300_K_in_a_learned_potential_percent": {"a": 0.3, "c": 0.23}}, "structure": {"cell": {"a": 6.231, "c": 12.021}, "sites": [["Ag", "2a", 0, 0, 0], ["Cu", "2b", 0, 0, 0.5], ["Cd", "2c", 0, 0.5, 0.25], ["Si", "2d", 0, 0.5, 0.75], ["Te", "8g", 0.2151, 0.2581, 0.6214]], "relaxed_in": "r²SCAN+rVV10", "starting_structure": "a calculated one from the Open Quantum Materials Database"}, "ground_state": {"method": "r²SCAN+rVV10", "program": "our DFT code", "energy_above_hull_meV_per_atom": 12, "band_gap_eV": 0.65, "band_gap_with_spin_orbit_eV": 0.47, "magnetic_order": "none"}, "notes_on_the_results": {"notes": ["A second learned potential, PET-MAD, gives its own expansion, likewise of a structure that it relaxed, which moves the gap by −11 meV at 0 K and −22 meV at 300 K, with a slope of −0.061 meV/K.", "Halving that mesh moves the shifts at 0 and 300 K by 4 and 0 meV, and the slope by 0.02 meV/K.", "In VASP's runs for the vibrations, the gap between the wave vectors of the ground state's edges is 0.66 eV before any shift.", "The real gap of some compounds of Cu or Ag widens with warming. If this is such a crystal, even the slope's sign may be wrong. After our tests, and with our DFT code, this method gave PbTe +0.03 meV/K in all and −0.08 at a fixed lattice, against a measured +0.3 to +0.5 (quoted in arXiv:1809.02643)."]}, "run_times": {"this_property": ["Our DFT code, r²SCAN single point (8 atoms, 200 k-points): 17 s on 4 vCPUs (AMD EPYC).", "Our DFT code, r²SCAN DFPT permittivity and Born charges with their ground state (8 atoms, 200 k-points, further k-points of its own for the field's response): 80 s on 16 vCPUs (AMD EPYC).", "The learned potential PET-OMAD, relaxation, and quasi-harmonic phonons in supercells (8-atom unit cell): 82 s on 4 vCPUs (Intel Xeon).", "Our DFT code, r²SCAN+rVV10 single point, 7 runs (8 atoms, 200 k-points): 21 to 25 s each on 4 vCPUs (AMD EPYC), summing to 2.7 min.", "Our DFT code, r²SCAN+rVV10 single point with band energies, 10 runs (8 atoms, 5×5×5 k-mesh): from 13 s (bands at 5 k-points) to 26 s (bands at 37 k-points) on 4 vCPUs (AMD EPYC), summing to 3.5 min.", "The learned potential PET-MAD, relaxation, and quasi-harmonic phonons in supercells (8-atom unit cell): 3.0 min on 4 vCPUs (AMD EPYC)."]}}